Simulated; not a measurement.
{"property": "core-level binding energies and their shifts (XPS)", "surface": "bare Cu(111)", "species": "CF3 (trifluoromethyl radical), adsorbed whole. Its C is bonded to 1 Cu of the surface.", "structure_from": "r²SCAN+rVV10 in our DFT code relaxed it, after a search with a learned potential. It's the lowest structure found in which the adsorbate stays whole, and its reactions, which may lead lower, weren't searched for. In that functional it lies at -1.66 eV from the clean slab and the free adsorbate.", "series": ["Core levels after adsorption of CFx on bare Cu(111), changing the number of F", "Core levels after adsorption of CF3 on the close-packed faces of bare metals, changing the metal", "Core levels after adsorption of CF3 on the metals, nitrides and oxides that meet in selective deposition, changing the surface"], "slab": "The slab was cut from the bulk crystal, with 4 atomic layers. The lowest 2 are held at the bulk's places. Here its cell has 64 Cu, C and 3 F in all, on 0.88 nm², which makes 1.14 of the added species per nm².", "definition": "A binding energy is the energy that takes one electron out of that atom's core shell, with the other electrons relaxed and the nuclei held, as in the main line of an X-ray photoelectron spectrum (XPS). It counts from the Fermi level. For a shift from a gas, the clean face's work function is added. A shift is this line less the other, so that a positive one is a higher binding energy. Its initial-state part is the change in the depth of the shell's Kohn–Sham level without a hole, and its final-state part is the rest, which is negative where the hole is better screened. Satellites, multiplets and vibrations are left out.", "method": "Plane-wave PAW DFT in VASP 6.6.1, in r²SCAN, RPBE and PBEsol, all on that one structure, with a cutoff of 450 eV, real-space projectors, Gaussian smearing of 0.15 eV, a shifted 4×4 mesh, and the Coulomb kernel cut off across the vacuum. The PAW files are Cu, C and F. Each energy is the difference of two self-consistent total energies, with and without the hole (ΔSCF). The hole is spherical and has no spin, and the rest of the core is frozen. The runs have no spin. The electron goes to the Fermi level. Our own classical correction, for a charge and its mirror image with the calculated dipole, takes out the repulsion of the hole's periodic images. Charges are Bader's, from critic2, and count the hole's own. They're only a rough guide to a shift, since a hole makes its atom's basin swell, and the border between two atoms of one element moves easily. So a species' gain of Bader electrons overstates what the hole draws from the slab, most of all where its atom is bonded to the surface. A bond here is a distance within about 0.4 Å of the sum of two covalent radii.", "scale": "The calculation gives only differences, so each functional is made to match one measured line of each element, which no shift depends on: C 1s at 290.84 eV in CH4 gas (as given by Wang and Chong, 2025); F 1s at 694.31 eV in HF gas (as given by Beach, 1985); Cu 2p3/2 at 932.7 eV from the Fermi level in copper (as given by the X-Ray Data Booklet).", "known_errors": "Our lab check was on faces of metals, clean and with atoms or small molecules. r²SCAN missed 19 measured shifts of the substrate's own top atoms by 0.07 eV on average, or 20% of their mean size (RPBE by 0.06 eV and PBEsol by 0.06 eV), and by 0.1 at most, and had the right sign in 15 of the 15 of 0.2 eV or more. It missed 34 binding energies by 0.20 eV on average, or 0.05% (RPBE by 0.26 eV and PBEsol by 0.27 eV), and by 0.7 at most. In a change of those from one species or surface to another it missed by 0.29 eV, or 23% of the changes' mean size. That met our own marks. It had no case like this one, with such a species on this sort of substrate, so these values' errors may be larger. On the molecules by which we chose the PAW files, r²SCAN's shifts differed on average from those of all-electron PySCF, whose whole core relaxes, by 0.05 eV for C (1%; 10 molecules; 0.03 eV in the final-state part alone), 0.03 eV for F (3%; 8 molecules; 0.01 eV in the final-state part alone) and 0.09 eV for Cu (16%; 3 molecules; 0.10 eV in the final-state part alone). In tests on Al, Cu or Ru, a line moved by 0.02 eV on average and 0.07 at most with the holes twice as far apart, at the same coverage (6 holes, in PBEsol); by 0.01 eV on average and 0.02 at most with a finer k-mesh (6 holes, in PBEsol); by 0.04 eV on average and 0.14 at most with a cutoff of 600 eV and exact projectors (6 holes, in r²SCAN). At the top of a tall species the holes' distance moved one by 0.11 eV. No thicker slab of a metal was tested. No shift of a surface species from a free molecule was checked against measurements, and such a one also has the error of the face's vacuum level. The lines are for this coverage, and include the field of the species in the other cells. In three PBEsol tests outside metals, a quarter of the coverage moved a line by 0.14 to 0.37 eV, or 14 to 27% of the species' change to the vacuum level. A line also depends on its structure: bonds 0.02 Å shorter moved one molecule's Hf 4f by 0.22 eV.", "substrate": {"about": "Its own lines are of a hole in a supercell of 64 atoms of the bulk crystal, at the slab's calculated lattice. The scales' crystals have lattices of their own, so even a pure metal's line can differ a little from the one that sets its scale.", "binding_energy_eV": {"Cu 2p3/2": {"r²SCAN": 932.8, "RPBE": 932.81, "PBEsol": 932.81}}, "clean_face's_work_function_eV": {"r²SCAN": 4.85, "RPBE": 4.61, "PBEsol": 4.92}, "work_function_with_the_species_in_r²SCAN_eV": 5.45}, "lines": [{"line": "C 1s", "atom": "C1", "which_is": "C in CF3, bonded to 3 F, and to Cu of the surface", "atoms_like_it_with_itself": 1, "bond_lengths_ang": {"F": [1.37, 1.37, 1.37], "surface Cu": [1.97]}, "height_over_the_clean_face's_outermost_heavy_atom_ang": 2.1, "binding_energy_eV": {"r²SCAN": 289.05, "RPBE": 288.93, "PBEsol": 289.04}, "shifts": [{"from": "free CH4's C bonded to 4 H", "eV": {"r²SCAN": 3.06, "RPBE": 2.7, "PBEsol": 3.12}, "initial-state_part_in_r²SCAN_eV": 6.52, "final-state_part_in_r²SCAN_eV": -3.46}], "in_r²SCAN": {"bader_charge_without_and_with_the_hole_e": [1.57, 0.87], "species'_gain_of_bader_electrons_with_the_hole": 0.58, "correction_for_the_hole's_images_already_included_eV": -0.05}}, {"line": "F 1s", "atom": "F2", "which_is": "F in CF3, bonded to C", "atoms_like_it_with_itself": 3, "bond_lengths_ang": {"C": [1.37]}, "height_over_the_clean_face's_outermost_heavy_atom_ang": 2.6, "binding_energy_eV": {"r²SCAN": 685.86, "RPBE": 685.87, "PBEsol": 685.88}, "shifts": [{"from": "free HF's F bonded to H", "eV": {"r²SCAN": -3.6, "RPBE": -3.83, "PBEsol": -3.5}, "initial-state_part_in_r²SCAN_eV": 0.55, "final-state_part_in_r²SCAN_eV": -4.15}], "in_r²SCAN": {"bader_charge_without_and_with_the_hole_e": [-0.69, 0.02], "species'_gain_of_bader_electrons_with_the_hole": 0.41, "correction_for_the_hole's_images_already_included_eV": -0.1}}, {"line": "Cu 2p3/2", "atom": "Cu3", "which_is": "surface Cu bonded to 9 Cu, and to C of the species", "atoms_like_it_with_itself": 1, "bond_lengths_ang": {"Cu": "2.53 to 2.56", "species C": [1.97]}, "height_over_the_clean_face's_outermost_heavy_atom_ang": 0.1, "binding_energy_eV": {"r²SCAN": 932.95, "RPBE": 932.96, "PBEsol": 932.98}, "shifts": [{"from": "the substrate's own line", "eV": {"r²SCAN": 0.15, "RPBE": 0.15, "PBEsol": 0.17}, "initial-state_part_in_r²SCAN_eV": 0.46, "final-state_part_in_r²SCAN_eV": -0.31}], "in_r²SCAN": {"bader_charge_without_and_with_the_hole_e": [0.1, 0.59], "correction_for_the_hole's_images_already_included_eV": 0.0}}], "agreement_of_the_functionals": {"shifts_whose_sign_they_agree_on": 3, "shifts_whose_sign_they_disagree_on": 0, "their_mean_span": "0.26 eV, or 11% of the shifts' mean size"}, "clean_face's_top_atoms'_binding_energies_in_r²SCAN_eV": ["Cu bonded to 9 Cu, 0.0 Å deep: 932.48", "Cu bonded to 12 Cu, 2.0 Å deep: 932.77"], "structure": {"about": "In Å, with z along the outward normal. The atoms with lines are numbered, and the rest of the species and the slab's nearest atoms follow.", "cell_ang": [[10.07, 0.0, 0.0], [-5.035, 8.721, 0.0], [0.0, 0.0, 19.0]], "atoms": ["C1 0.00 0.00 0.00", "F2 0.58 -1.10 0.57", "Cu3 0.02 -0.02 -1.97", "F -1.26 0.05 0.54", "F 0.66 1.07 0.55", "Cu 1.29 -2.21 -2.07", "Cu -1.25 2.18 -2.09", "Cu 2.56 -0.02 -2.09", "Cu 1.29 2.18 -2.07", "Cu -1.25 -2.21 -2.09", "Cu -2.51 -0.02 -2.07", "Cu 0.03 -1.46 -4.09", "Cu -1.22 0.70 -4.09", "Cu 1.27 0.70 -4.09"]}, "run_times": ["the ground state of a slab in VASP, in PBEsol and then RPBE and then r²SCAN (68 atoms): 1,130 s on 16 vCPUs (AMD EPYC).", "a core hole of a slab in VASP, in PBEsol and then RPBE and then r²SCAN, 3 runs (68 atoms): 1,249 to 2,099 s each on 16 vCPUs (AMD EPYC, Intel Xeon)."]}